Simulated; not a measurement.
{"material": "AlN with O on 6.25% of the anion sites and compensating vacancies on 2.08% of the cation sites, as a (0001) film at 0% biaxial strain", "wanted": "its permittivity, stiffness and piezoelectric constants", "series": ["AlN with 3 O on anion sites and 1 cation vacancy, in a cell of 48 formula units, as a film: the strain changes"], "method": "Plane-wave PAW DFT in our DFT code, at 0 K, in a neutral periodic cell of 48 formula units, Al47N45O3, with a smooth cutoff centred at 570 eV (510 in HSE06). Structures were searched with the learned potential PET-MAD, and relaxed on the forces of r²SCAN+rVV10. Vacancies and guest anions are on the lowest sites that a search of the stress-free phase found. The film is a bulk cell with no surfaces, whose plane is held at this strain from the same composition's stress-free wurtzite phase (positive is tensile). Its height is free. Values in r²SCAN, PBEsol and LDA are each relaxed again in that functional, on its own lattice. Gaps are between the last filled and the first empty level on four k-points that include Γ, after a search for lower electronic states, and HSE06's are on the r²SCAN+rVV10 structures. Optical permittivities and Born charges are by perturbation theory, on k-points that our DFT code refines. The ions' harmonic response, the stiffness and the Berry phases are by finite differences on the k-point (¼, ¼, ¼).", "definitions": "Permittivities are relative and at fixed strain, stiffnesses are at fixed field, and piezoelectric constants are the proper ones. All are those of one domain, with no part from moving walls, hopping defects or a change of phase. Axis 3 is c, from a cation to the anion that it bonds along c, and the tensors are averaged about it. d33f = e33/C33 and e31f = e31 − e33·C13/C33 are a clamped film's, kt² = e33²/(e33² + ε₀·ε33·C33), and the sound speed is the longitudinal one at open circuit. Stiffnesses are the slopes of the stress in the strained state, and C13 is that of σ3. The effective polar frequency is that at which one vibration with all the Born charges' strength would give the ions' part of the permittivity. The shifts are means along axis 3, for a field or a strain along it, and linearity is tested only there. Coordinations are Hoppe's effective ones.", "known_errors": ["Mean errors of r²SCAN+rVV10 against measurements at room temperature, with marks that were set beforehand: undoped wurtzites' stiffness, 5% on 15 values (mark 10%); undoped wurtzites' piezoelectric constants, 17% on 6 values (mark 20%); undoped wurtzites' static permittivity, 8% on 5 values (mark 15%); AlScN's stiffness, 5% on 14 values (mark 10%) and 8% on 6 changes with doping (mark 50%); AlScN's piezoelectric constants e, 10% on 11 values (mark 20%) and 22% on 2 changes with doping (mark 50%); AlScN's piezoelectric constants d, 13% on 7 values (mark 30%); d33 in wurtzite alloys other than AlScN, 57% on 4 values (mark 30%), which misses; their gain in d33, 37% on 6 changes with doping (mark 50%); AlN alloys' coupling, 36% on 7 values (mark 30%) and 65% on 2 changes with doping (mark 50%), which misses; AlN alloys' sound speed, 6% on 5 values (mark 7%) and 20% on 3 changes with doping (mark 50%); AlN alloys' static permittivity, 19% on 8 values (mark 20%); wurtzites' optical permittivity, 12% on 11 values (mark 10%) and 37% on 5 changes with doping (mark 50%), which misses.", "For AlN and its alloys alone, the sizes were off by these amounts: static permittivity −35 to +15% (9 values); constants e −13 to +24% (14 values); constants d −22 to +28% (9 values); coupling −4 to +94% (7 values); stiffness −16 to +14% (19 values); optical permittivity −6 to −3% (3 values).", "Most alloys' measured values are films' or resonators', and laboratories differ by up to about half, so that error may not all be the method's. Strained films, GaN's piezoelectric constants and hosts other than AlN, GaN and ZnO weren't checked against measurements.", "Against denser k-meshes, in three alloys, the semilocal permittivities, stiffnesses and e33 moved by 0.2% at most, and the shears' e by under 2%.", "In 8 polar cells VASP, along our DFT code's patterns of shifts, differed on average by 12.6% in the ions' part of ε33, 1.2% in e33 and 0.3% in C33.", "In 12 nitride alloys, the standard deviation between two or three quasi-random arrangements was 0 to 8% in e33, 1 to 12% in d33f and 0 to 5% in ε33."], "phases": {"wurtzite": {"static_permittivity_33": {"r²SCAN+rVV10": 9.19, "r²SCAN": 9.23, "PBEsol": 9.89, "LDA": 9.63}, "static_permittivity_11": {"r²SCAN+rVV10": 7.55, "r²SCAN": 7.57, "PBEsol": 8.04, "LDA": 7.85}, "optical_permittivity_33": {"r²SCAN+rVV10": 4.26, "r²SCAN": 4.25, "PBEsol": 4.64, "LDA": 4.54}, "optical_permittivity_11": {"r²SCAN+rVV10": 4.09, "r²SCAN": 4.07, "PBEsol": 4.43, "LDA": 4.34}, "e33_C_per_m2": {"r²SCAN+rVV10": 1.47, "r²SCAN": 1.43, "PBEsol": 1.55, "LDA": 1.61}, "e31_C_per_m2": {"r²SCAN+rVV10": -0.64, "r²SCAN": -0.62, "PBEsol": -0.69, "LDA": -0.72}, "e15_C_per_m2": {"r²SCAN+rVV10": -0.32, "r²SCAN": -0.31, "PBEsol": -0.35, "LDA": -0.37}, "d33f_pm_per_V": {"r²SCAN+rVV10": 4.04, "r²SCAN": 3.92, "PBEsol": 4.63, "LDA": 4.59}, "e31f_C_per_m2": {"r²SCAN+rVV10": -1.07, "r²SCAN": -1.03, "PBEsol": -1.17, "LDA": -1.22}, "thickness_coupling_kt2_percent": {"r²SCAN+rVV10": 6.8, "r²SCAN": 6.4, "PBEsol": 7.6, "LDA": 8.0}, "C33_GPa": {"r²SCAN+rVV10": 365, "r²SCAN": 365, "PBEsol": 335, "LDA": 351}, "C11_GPa": {"r²SCAN+rVV10": 391, "r²SCAN": 389, "PBEsol": 361, "LDA": 378}, "C12_GPa": {"r²SCAN+rVV10": 135, "r²SCAN": 132, "PBEsol": 130, "LDA": 138}, "C13_GPa": {"r²SCAN+rVV10": 105, "r²SCAN": 103, "PBEsol": 104, "LDA": 110}, "C44_GPa": {"r²SCAN+rVV10": 117, "r²SCAN": 118, "PBEsol": 107, "LDA": 111}, "sound_speed_along_c_km_per_s": {"r²SCAN+rVV10": 10.98, "r²SCAN": 10.97, "PBEsol": 10.6, "LDA": 10.74}, "gap_eV": {"r²SCAN+rVV10": 3.89, "r²SCAN": 3.89, "PBEsol": 3.19, "LDA": 3.46, "HSE06": 4.64}, "lattice_constants_A": {"r²SCAN+rVV10": [3.104, 4.962], "r²SCAN": [3.108, 4.968], "PBEsol": [3.114, 4.972], "LDA": [3.089, 4.933]}, "what_explains_them_in_r²SCAN+rVV10": {"c_over_a": 1.599, "mean_u": 0.3824, "least_and_most_buckling_of_a_column_A": [0.43, 0.61], "volume_per_cation_site_A3": 20.7, "density_g_per_cm3": 3.253, "by_element": {"Al": {"coordination": 4.0, "bond_A": 1.882, "bader_charge_e": 2.5, "born_charge_11_33_e": [2.53, 2.68], "shift_against_N_pm_per_MV_per_cm": 0.22, "shift_against_N_pm_per_percent_of_strain": 0.9}, "N": {"coordination": 4.0, "bond_A": 1.886, "bader_charge_e": -2.5, "born_charge_11_33_e": [-2.51, -2.63]}, "O": {"coordination": 3.0, "bond_A": 1.818, "bader_charge_e": -1.75, "born_charge_11_33_e": [-1.99, -2.54], "shift_against_N_pm_per_MV_per_cm": 0.01, "shift_against_N_pm_per_percent_of_strain": -0.41}}, "mean_stress_in_the_plane_GPa": 0.0, "vacancies'_and_guest_anions'_sites": [{"what": "cation vacancy", "bonded_sites": ["N", "O", "O", "O"]}, {"what": "O", "bonded_sites": ["Al", "Al", "Al", "vacancy"], "nearest_vacancy_A": 1.9}, {"what": "O", "bonded_sites": ["Al", "Al", "Al", "vacancy"], "nearest_vacancy_A": 1.9}, {"what": "O", "bonded_sites": ["Al", "Al", "Al", "vacancy"], "nearest_vacancy_A": 1.9}], "effective_polar_frequency_11_33_per_cm": [679, 602], "ions'_part_of_the_permittivity_33": {"linear": 4.93, "between fields of ±1 MV/cm": 4.93}, "with_the_ions_clamped": {"e33_C_per_m2": -0.42, "C33_GPa": 460}, "ions'_part_of_e33_C_per_m2": {"linear": 1.89, "between strains of ±0.5%": 1.89}}}}, "changes": {"from": "AlN with O on 6.25% of the anion sites and compensating vacancies on 2.08% of the cation sites, stress-free", "the wurtzite phase's static permittivity along c": {"r²SCAN+rVV10": 0.0, "r²SCAN": 0.0, "PBEsol": 0.0, "LDA": 0.0, "methods_agree_on_the_sign": "too close to tell"}, "the wurtzite phase's e33, in C/m²": {"r²SCAN+rVV10": -0.01, "r²SCAN": 0.0, "PBEsol": 0.0, "LDA": 0.01, "methods_agree_on_the_sign": "too close to tell"}, "the wurtzite phase's d33 with its plane clamped, in pm/V": {"r²SCAN+rVV10": 0.0, "r²SCAN": 0.0, "PBEsol": 0.0, "LDA": 0.02, "methods_agree_on_the_sign": "too close to tell"}, "the wurtzite phase's thickness coupling kt², in %": {"r²SCAN+rVV10": 0.0, "r²SCAN": 0.0, "PBEsol": 0.0, "LDA": 0.1, "methods_agree_on_the_sign": "too close to tell"}, "the wurtzite phase's C33, in GPa": {"r²SCAN+rVV10": 0, "r²SCAN": 0, "PBEsol": 0, "LDA": 0, "methods_agree_on_the_sign": "too close to tell"}}, "r²SCAN+rVV10_structure_of_the_wurtzite_phase": {"cell_A": [[9.312, 0.0, 0.0], [0.0, 10.752, 0.0], [0.0, 0.0, 9.923]], "fractional_positions": {"Al": "0.0000 0.0002 0.9997; 0.1668 0.2497 0.0000; 0.0000 0.1664 0.2499; 0.1664 0.4168 0.2497; 0.0000 0.0000 0.5011; 0.1663 0.2503 0.5005; 0.0000 0.1669 0.7504; 0.1659 0.4170 0.7507; 0.0000 0.5008 0.0000; 0.1682 0.7509 0.9992; 0.0000 0.6672 0.2493; 0.1664 0.9169 0.2506; 0.0000 0.5003 0.4998; 0.1667 0.7501 0.4995; 0.0000 0.6686 0.7499; 0.1668 0.9177 0.7508; 0.3373 0.9980 0.0011; 0.5000 0.2480 0.9994; 0.3328 0.1669 0.2508; 0.5000 0.4164 0.2496; 0.3326 0.0004 0.4987; 0.5000 0.2499 0.4995; 0.3320 0.1667 0.7504; 0.5000 0.4146 0.7500; 0.3339 0.4999 0.9997; 0.5000 0.7539 0.0009; 0.3333 0.6661 0.2506; 0.5000 0.9166 0.2459; 0.3331 0.4995 0.5004; 0.5000 0.7491 0.4987; 0.3339 0.6651 0.7503; 0.6627 0.9980 0.0011; 0.8332 0.2497 0.0000; 0.6671 0.1669 0.2508; 0.8335 0.4168 0.2497; 0.6674 0.0004 0.4987; 0.8337 0.2503 0.5005; 0.6680 0.1667 0.7505; 0.8341 0.4171 0.7507; 0.6661 0.4999 0.9997; 0.8318 0.7509 0.9992; 0.6667 0.6661 0.2506; 0.8336 0.9169 0.2506; 0.6669 0.4995 0.5004; 0.8333 0.7501 0.4995; 0.6661 0.6651 0.7503; 0.8332 0.9177 0.7508", "N": "0.0000 0.9997 0.1909; 0.1665 0.2503 0.1912; 0.0000 0.1664 0.4413; 0.1664 0.4168 0.4409; 0.0000 0.9997 0.6920; 0.1660 0.2510 0.6915; 0.0000 0.1669 0.9412; 0.1665 0.4169 0.9415; 0.0000 0.5006 0.1911; 0.1671 0.7501 0.1907; 0.0000 0.6671 0.4412; 0.1664 0.9164 0.4420; 0.0000 0.5020 0.6911; 0.1700 0.7518 0.6907; 0.0000 0.6680 0.9405; 0.1676 0.9178 0.9399; 0.3310 0.0013 0.1950; 0.5000 0.2496 0.1909; 0.3333 0.1672 0.4421; 0.5000 0.4165 0.4412; 0.5000 0.2459 0.6906; 0.3326 0.1654 0.9397; 0.5000 0.4152 0.9408; 0.3332 0.4997 0.1909; 0.5000 0.7475 0.1949; 0.3328 0.6663 0.4421; 0.5000 0.9165 0.4459; 0.3331 0.4983 0.6914; 0.3348 0.6665 0.9396; 0.5000 0.9166 0.9586; 0.6689 0.0013 0.1950; 0.8335 0.2503 0.1912; 0.6667 0.1672 0.4421; 0.8336 0.4168 0.4409; 0.8340 0.2511 0.6915; 0.6674 0.1654 0.9397; 0.8335 0.4169 0.9415; 0.6668 0.4997 0.1909; 0.8329 0.7501 0.1906; 0.6672 0.6663 0.4421; 0.8336 0.9164 0.4420; 0.6669 0.4984 0.6914; 0.8300 0.7518 0.6907; 0.6652 0.6665 0.9396; 0.8324 0.9178 0.9399", "O": "0.3104 0.0117 0.6812; 0.5000 0.7262 0.6811; 0.6895 0.0117 0.6812"}}, "run_times": ["one phase's search with PET-MAD, and its r²SCAN+rVV10 relaxations in our DFT code, 2 runs (95 atoms): 491 to 1,293 s each on 8 vCPUs (AMD EPYC).", "one phase's r²SCAN+rVV10 relaxations in our DFT code as a clamped film, with starts and steps from PET-MAD (95 atoms): 106 s on 8 vCPUs (Intel Xeon).", "r²SCAN+rVV10 relaxations and responses to fields and strains, for 1 phase, in our DFT code (95 atoms): 848 s on 16 vCPUs (Intel Xeon).", "the phases relaxed again in r²SCAN, in our DFT code, with steps from PET-MAD (95 atoms): 85 s on 8 vCPUs (Intel Xeon).", "r²SCAN relaxations and responses to fields and strains, for 1 phase, in our DFT code (95 atoms): 433 s on 16 vCPUs (AMD EPYC).", "the phases relaxed again in PBEsol, in our DFT code, with steps from PET-MAD (95 atoms): 65 s on 8 vCPUs (Intel Xeon).", "PBEsol relaxations and responses to fields and strains, for 1 phase, in our DFT code (95 atoms): 257 s on 16 vCPUs (AMD EPYC).", "the phases relaxed again in LDA, in our DFT code, with steps from PET-MAD (95 atoms): 30 s on 8 vCPUs (AMD EPYC).", "LDA relaxations and responses to fields and strains, for 1 phase, in our DFT code (95 atoms): 215 s on 16 vCPUs (AMD EPYC).", "HSE06 single points in our DFT code, with a search for lower electronic states (95 atoms): 10 s on one H100."]}